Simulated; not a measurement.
{"formula": "Ca2Sb2S5", "space_group": "P2_1/c", "property": "point defect", "of": {"defect": "Ca on Sb's site", "site": ["Sb", "4e", 0.3846, 0.6596, 0.9467]}, "method": {"name": "HSE06 supercell at one k-point, with the atoms held where r²SCAN+rVV10 left them after a search in PBEsol, and corrected for its size", "program": "VASP 6.6.1, with our DFT code for the band gap and the permittivities, and pydefect 0.10.1 for the correction"}, "notes": ["Charges from +1 to −1 were calculated, in a supercell of 72 atoms whose images lie 11.4 Å apart. There, at one mean-value k-point, away from Γ, VASP relaxed twelve defect structures with PBEsol, and then, with r²SCAN+rVV10, the best at each charge that the defect held. A relaxation stops, often at its first step in the second functional, once it is predicted to gain under 4 meV more in the first or 8 meV in the second, and that gain is counted. One that runs out of steps may have up to 50 meV left. The size correction (after Kumagai and Oba) uses a static permittivity of 12.1 to 19.0 by axis. Of two sites it is on the one that is lowest at a charge of −1, by 0.05 eV in PBEsol. Its other charges were started only there, and on another site its levels may differ.", "This Ca has no valence electron left to give once the defect's charge is −1, so at +1 the further holes are on the host's atoms. Only the nearest neighbours are listed, so longer bonds may be left out.", "The remaining notes are on the crystal's structure and ground state.", "The gap in r²SCAN+rVV10 is typically 20 to 30% too narrow, by our tests."], "structure": {"cell": {"a": 15.04, "b": 5.689, "c": 11.33, "beta": 111.17}, "sites": [["Ca", "4e", 0.1059, 0.2211, 0.3068], ["Ca", "4e", 0.3342, 0.231, 0.1672], ["Sb", "4e", 0.124, 0.7421, 0.5721], ["Sb", "4e", 0.3846, 0.6596, 0.9467], ["S", "4e", 0.0976, 0.7225, 0.2754], ["S", "4e", 0.1209, 0.191, 0.0633], ["S", "4e", 0.2983, 0.7309, 0.1581], ["S", "4e", 0.3044, 0.2206, 0.4033], ["S", "4e", 0.4998, 0.0111, 0.6534]], "relaxed_in": "r²SCAN+rVV10", "starting_structure": "a measured one from the Crystallography Open Database"}, "values": {"host_band_gap_eV": 2.14, "stable_charges": [1, -1], "transition_levels": [{"charges": "+1/-1", "above_valence_band_eV": 0.51, "below_conduction_band_eV": 1.63}]}, "ground_state": {"method": "r²SCAN+rVV10", "program": "our DFT code", "energy_above_hull_meV_per_atom": 1, "magnetic_order": "none"}, "notes_on_the_results": {"notes": ["VASP then ran HSE06 on four of the defect's structures and on the perfect cell, with the atoms held. Those are the states that were stable in r²SCAN or might become so, and the hybrid hasn't tested any other charge. The valence-band top is the perfect cell's highest level, moved by r²SCAN's step from its k-point to the true top, and the gap of 2.1 eV is HSE06's by our DFT code. These values leave out spin–orbit coupling, which narrows the ground state's gap by 0.05 eV.", "As the Fermi level rises through the gap, the defect's charge goes from +1 to −1. (+1/−1) lies 0.51 eV above the valence-band top and 1.63 eV below the conduction-band bottom. It takes more than one electron at once (negative U), and there the charge 0 lies 0.49 eV higher by a hydrogen-like estimate.", "Counting from the valence-band top, the study from r²SCAN+rVV10's energies, in the same gap, has (+1/−1) at 0.35 eV.", "At a charge of −1, it has 6 S at 2.73 to 3.11 Å, where Sb had 5 S at 2.44 to 3.14 Å, and lies 0.5 Å off the site. At a charge of +1, it has 7 S at 2.79 to 3.24 Å, where Sb had 4 S at 2.44 to 3.14 Å, and lies 0.8 Å off the site, and one S atom has moved 1.1 Å off its site, and two S have formed a bond of 2.09 Å."], "on_the_method": {"known_error": "This sort of defect wasn't checked systematically, but donors' levels deeper than 0.1 eV were 0.3 eV from measured ones on average, and anion vacancies' 0.5 eV."}}, "run_times": {"this_property": ["Our DFT code, r²SCAN single point (36 atoms, 12 k-points): 28 s on 4 vCPUs (AMD EPYC).", "Our DFT code, r²SCAN single point (36 atoms, 48 k-points): 23 s on 16 vCPUs (AMD EPYC).", "Our DFT code, r²SCAN single point with band energies, 6 runs (36 atoms, 12 k-points): from 13 s (bands at 10 k-points) to 52 s (bands at 60 k-points) on 16 vCPUs (AMD EPYC), summing to 2.6 min.", "Our DFT code, HSE06 single point with band energies (36 atoms, 12 k-points, bands at 2 k-points): 3.6 min on 32 vCPUs (Intel Xeon).", "Our DFT code, r²SCAN single point with band energies (36 atoms, 30 k-points, bands at 4 k-points): 25 s on 16 vCPUs (Intel Xeon).", "Our DFT code, r²SCAN DFPT Γ-point phonons, permittivity and Born charges with their ground state (36 atoms, 18 k-points): 92 min on 16 vCPUs (Intel Xeon).", "pydefect, finite-size charge corrections, 20 runs: 2 to 4 s each on 4 vCPUs (AMD EPYC), summing to 48 s.", "Its runs, timed or not, include those on the perfect crystal, and the semilocal search for the defect's structures."]}}